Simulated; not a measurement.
{"formula": "Y3ReC3", "space_group": "Cmcm", "property": "relaxed structure and formation energy", "method": {"name": "r²SCAN", "program": "dft", "known_error": "On alloys and other crystals with few anions or none in our tests, it missed measured formation enthalpies by 0.05 eV per atom and volumes by 1.5% on average. Its competing phases and elements may have used any of our builds. Put on one zero, their energies agreed within 0.13 meV per atom in nine of ten, but about one magnetic run in fifty ended in another state."}, "notes": ["A learned potential took the relaxation's first steps, and DFT finished it. No distortion of lower symmetry was looked for, except any that an order of spins or orbitals brings, so the crystal may be unstable against one.", "In our tests the cohesive energies of 22 transition metals missed by 0.4 eV per atom on average, and a compound carries its elements' errors in proportion.", "The states at the Fermi level are averaged over about 0.1 eV.", "A label such as Y1 counts that element's sites, in the structure's order.", "The formation energy is relative to hcp Y (ferromagnetic in r²SCAN, unlike the real metal; the moments lower that metal by about 40 meV per Y atom), hcp Re and graphite.", "Our list of phases has no other structure of this formula, so none was compared."], "structure": {"cell": {"a": 8.694, "b": 10.486, "c": 5.153}, "sites": [["Y", "4c", 0, 0.109, 0.25], ["Y", "8g", 0.2117, 0.3823, 0.25], ["Re", "4c", 0, 0.6931, 0.25], ["C", "4c", 0, 0.8759, 0.25], ["C", "8g", 0.2048, 0.6225, 0.25]], "relaxed_in": "r²SCAN", "before_relaxation": {"source": "a calculated one from the Alexandria database", "space_group": "Cmcm", "cell": {"a": 8.73, "b": 10.504, "c": 5.159}, "sites": [["Y", "4c", 0, 0.1086, 0.25], ["Y", "8g", 0.2121, 0.3819, 0.25], ["Re", "4c", 0, 0.692, 0.25], ["C", "4c", 0, 0.8759, 0.25], ["C", "8g", 0.2064, 0.6224, 0.25]]}}, "values": {"formation_energy_eV_per_atom": -0.535, "energy_above_hull_meV_per_atom": 0, "cohesive_energy_eV_per_atom": 6.64, "band_gap_eV": 0.0, "states_at_fermi_level_per_eV_per_atom": 0.3, "unenhanced_sommerfeld_coefficient_mJ_per_K2_per_mol_of_atoms": 0.72, "density_g_per_cm3": 6.91, "volume_Å3_per_atom": 16.78, "magnetic_order": "antiferromagnetic", "kind_of_order_is_decided_in_this_method": true, "net_moment_μB_per_formula_unit": 0.0, "formation_energy_with_spin_orbit_eV_per_atom": -0.527, "band_gap_with_spin_orbit_eV": 0.0, "states_at_fermi_level_with_spin_orbit_per_eV_per_atom": 0.31, "dimensions_of_bonding": 3, "is_polar": false, "nearest_neighbours_Å": {"Re–C": 1.92, "Y–C": 2.44}, "neighbours": {"Y1": "5 C (1 at 2.44, 2 at 2.57 and 2 at 2.58 Å), 2 Re at 3.31 Å and 10 Y at 3.41 to 3.60 Å", "Y2": "5 C at 2.51 to 2.82 Å, 3 Re (1 at 3.20 and 2 at 3.26 Å) and 7 Y at 3.41 to 3.68 Å", "Re": "3 C (1 at 1.92 and 2 at 1.93 Å) and 8 Y (2 at 3.20, 4 at 3.26 and 2 at 3.31 Å) [ReC₃ trigonal plane]", "C1": "1 Re at 1.92 Å and 5 Y (1 at 2.44, 2 at 2.51 and 2 at 2.58 Å)", "C2": "1 Re at 1.93 Å and 5 Y at 2.52 to 2.82 Å"}, "lowest_mixture_of_other_formulas": [{"formula": "Y2ReC2", "space_group": "Pnma", "share_of_atoms": 0.714, "formation_energy_eV_per_atom": -0.55, "structure_is_from": "the Materials Project"}, {"formula": "Y3C4", "space_group": "P4/mnc", "share_of_atoms": 0.2, "formation_energy_eV_per_atom": -0.475, "structure_is_from": "the Materials Project"}, {"formula": "Y2C", "space_group": "R-3m", "share_of_atoms": 0.086, "formation_energy_eV_per_atom": -0.418, "structure_is_from": "the Materials Project"}], "energy_above_that_mixture_meV_per_atom": -11}, "notes_on_the_results": {"notes": ["The values with spin–orbit coupling rest on a further run, with no atom moved and the spins started along c. All the others leave it out. The coupling's change in the states at the Fermi level is only rough, above all near a band's edge, since its tetrahedra aren't corrected for the bands' curvature.", "The hull is built from a list of measured and predicted phases of these elements, in the same method. Most of those were relaxed by a learned potential and then loosely by DFT, which in a few left the potential's cell as it was. Unlike the crystal, the competing phases and elements weren't searched for opposed orders of spins that no one atom holds, which could lower some of them.", "Through its 5 C, Y1 shares edges with 8 Y, and corners with 4 Y (Y–C–Y 78 to 173°) and 5 Re. Through its 5 C, Y2 shares edges with 7 Y and 1 Re, and corners with 6 Y (Y–C–Y 78 to 177°) and 3 Re. Through its 3 C, Re shares edges with 2 Y, and corners with 11 Y.", "The relaxed crystal is itself among the listed phases, one from Alexandria.", "Each spin is spread over several atoms or lies between them. The spin density's absolute value adds up to 0.64 μB per formula unit, and the moments within atomic spheres, without their signs, to 0.14. The state that counts as parallel spins has a net moment of 0.46 μB per formula unit. DFT often gives a metal weak moments that the real one lacks, so this one's may not be real.", "Another opposed order of its spins, which wasn't relaxed, may lie as low, and would have somewhat different moments and bands."]}, "run_times": {"relaxation_and_ground_state": ["The learned potential PET-MAD, first guess at the structure, which DFT may not use (14 atoms): 11 s on 4 vCPUs (Intel Xeon).", "r²SCAN single point, 12 runs: from 11 s (14 atoms, 128 k-points, spin-polarised, light settings) to 81 s (14 atoms, 360 k-points, spin-polarised) on 4 vCPUs, summing to 6.5 min.", "r²SCAN relaxation, 2 runs (14 atoms, 180 k-points): 14 s (5 steps) and 49 s (spin-polarised, 6 steps) on 4 vCPUs.", "r²SCAN relaxation (14 atoms, 360 k-points, 5 steps): 4 s on one H100 GPU.", "r²SCAN single point, 27 runs (spin-polarised): from 24 s (14 atoms, 72 k-points, light settings) to 5.6 min (28 atoms, 180 k-points) on 4 vCPUs (Intel Xeon), summing to 59 min.", "r²SCAN single point with band energies (28 atoms, 180 k-points, bands at 116 k-points, spin-polarised): 2.2 min on 16 vCPUs (Intel Xeon).", "r²SCAN single point with density of states (28 atoms, 54 k-points, 432-point k-mesh for the density of states, spin-polarised): 5.7 min on 4 vCPUs (Intel Xeon).", "r²SCAN+SOC single point with density of states (28 atoms, 54 k-points, 432-point k-mesh for the density of states): 16 min on 16 vCPUs (Intel Xeon).", "Together these used 9.8 vCPU-hours and 4 s of an H100."]}}